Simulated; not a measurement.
{"material": "amorphous SiO₂", "defect": "Re in place of Si", "method": "These results are calculated by density functional theory, in the hybrid HSE06 unless a key names another functional. The film is modelled by 6 periodic cells, with no surface, which were chosen from 12 for a low energy, a wide gap and few dangling bonds. First the learned potential PET-MAD-S 1.6 quenched them from the melt at about 80 K/ps, with springs to keep hot anions from pairing. r²SCAN then aged each by keeping whichever of over 100 local disturbances lowered it, and r²SCAN+rVV10 relaxed it to zero stress. Plain r²SCAN then relaxed its atoms once more. Each site is a random Si atom of a cell. The film only relaxes about the defect, and isn't melted or annealed with it, so an impurity that was there during growth may be bonded otherwise. Our plane-wave PAW DFT code relaxed each charge at fixed volume and spin, first in r²SCAN (500 eV) from distorted starts and from the neighbouring charges' structures, and then in HSE06 (450 eV) from the best of those, at the k-point (¼, ¼, ¼), with Γ too for the band edges. Spin–orbit coupling and zero-point motion are left out. Charged cells have Kumagai and Oba's correction, and vertical levels that of Gake et al., both in our own code, with the film's dielectric constants from perturbation theory in r²SCAN, at Γ in one to three of its cells.", "known_error": "In our tests, mostly on vacancies, H and main-group guests in oxides and nitrides, a site's thermodynamic level in HSE06 moved by 0.05 eV in VASP at the same structures (root mean square), by 0.2 in a cell four times as large, and by 0.2 with 60% more starts, which moved a mean of six sites by 0.1. Most hardly moved, and a few by 1 eV or more. Those starts moved HSE06's vertical levels by 0.4 eV, and formation energies in both HSE06 and r²SCAN by 0.2, apart from two sites in Si₃N₄. Where we compared them, HSE06's gaps of such cells lay from about 1.5 eV under measured ones (SiO₂ and AlN) to about 1 over (Nb₂O₅), so whether a level near an edge is in a real film's gap isn't settled.", "check_against_measurements": "In HSE06, eleven vertical levels in amorphous oxides were 0.9 eV from measured absorption, photoemission and detrapping energies (root mean square), which misses our bar of 0.6, though an absorption also has the attraction that these leave out. The error in a change was 1.2 eV, against 2.1 for predicting none. HSE06's thermodynamic levels in two silicate glasses failed against redox potentials in melts: under 80% of pairs were in order, and changes were worse than predicting none. A melt compensates each charge and these cells don't, and the errors follow the defect's charge, by about 1 eV for each unit.", "warnings": ["Some of these results are doubtful; see the notes after them."], "definitions": "A level is the Fermi level at which two relaxed charges are equal in energy, whatever barrier lies between them. A vertical level keeps the atoms of its first charge, and has no attraction between electron and hole. Each method's edges are its own highest filled and lowest empty levels of the same cell with nothing added. They can be tail states, and they and the film's own traps can lie on the miscoordinated atoms that a fast quench leaves. U is the level at which a charge gains an electron less that at which it loses one. It is given only at sites where every carrier is on or beside the defect, and the spin on the Re changes in both steps with no bond between anions made or broken, so its mean needn't be the difference of the mean levels. A carrier counts as spread if under about half of it lies in a sphere of 15 atoms' volume. So small a cell can't hold a shallow, hydrogen-like state. A state with no unpaired electron is spin-restricted. Each method has its own state of each charge, which is the lowest that it found, except that one with a spread carrier has to be 0.7 eV lower to count, and one with a carrier trapped elsewhere 0.5 eV. Charges that weren't tried can be lower, as the film itself can trap further carriers. A bond is any contact within 0.45 Å of the covalent radii's sum that no third atom bridges at over 80°. Formation energies have the Fermi level at the method's own valence edge, and exchange atoms with hcp Re and Si. They leave out what the glass itself gained, where undoing the defect shows a gain. If the Re held all the change, its formal valence would be the charge plus 4. An atom's spin or share is that in its Voronoi cell.", "charges_tried": ["+2", "+1", "0", "−1"], "charges_left_out_as_too_large_for_the_cell": ["+3"], "site": "2 of 6", "place_angstrom": [9.04, 5.75, 11.09], "bonds_of_the_Si_that_was_there_in_r2scan": "O at 1.60, O at 1.61, O at 1.62, O at 1.62 Å", "the_host_cells_atoms_by_number_of_bonds_in_r2scan": {"O": {"2": 72}, "Si": {"4": 36}}, "structure_before_relaxing_made_from_the_r2scan_host": {"lattice_angstrom": [[11.727, 0.015, -0.007], [0.015, 11.403, 0.171], [-0.007, 0.171, 11.573]], "positions_angstrom": {"O1": [3.82, 2.45, 1.67], "O2": [4.86, 1.62, 11.24], "O3": [5.85, 9.45, 1.54], "O4": [7.17, 10.68, 3.38], "O5": [0.85, 3.22, 7.81], "O6": [8.36, 8.76, 2.03], "O7": [6.43, 3.31, 5.99], "O8": [9.11, 4.17, 11.43], "O9": [11.18, 3.27, 10.03], "O10": [3.22, 9.47, 1.35], "O11": [8.32, 3.77, 4.19], "O12": [1.16, 5.36, 11.24], "O13": [7.91, 1.78, 7.53], "O14": [8.79, 6.46, 0.84], "O15": [11.63, 5.28, 2.88], "O16": [5.78, 6.83, 11.23], "O17": [3.09, 5.37, 9.44], "O18": [7.32, 2.04, 10.7], "O19": [3.64, 5.29, 0.4], "O20": [8.17, 5.28, 6.36], "O21": [9.35, 11.15, 6.89], "O22": [2.46, 0.52, 0.26], "O23": [4.16, 6.84, 4.23], "O24": [1.59, 3.27, 2.78], "O25": [9.71, 1.6, 11.51], "O26": [4.35, 0.02, 2.32], "O27": [10.11, 4.2, 7.78], "O28": [1.82, 3.36, 5.32], "O29": [9.74, 2.1, 5.67], "O30": [3.39, 2.97, 7.4], "O31": [10.5, 1.63, 8.13], "O32": [2.71, 7.66, 7.98], "O33": [7.91, 6.12, 9.99], "O34": [2.26, 5.29, 6.94], "O35": [10.15, 9.5, 11.03], "O36": [11.37, 3.28, 1.02], "O37": [10.45, 6.17, 10.46], "O38": [9.48, 6.71, 3.33], "O39": [6.07, 1.78, 3.05], "O40": [0.41, 8.67, 6.94], "O41": [2.91, 10.07, 10.35], "O42": [8.49, 11.21, 10.05], "O43": [2.39, 10.21, 7.74], "O44": [5.48, 5.63, 2.1], "O45": [10.49, 5.0, 5.21], "O46": [3.56, 0.79, 8.89], "O47": [9.61, 8.83, 5.98], "O48": [8.69, 1.38, 3.32], "O49": [3.83, 4.37, 3.79], "O50": [10.86, 8.05, 1.54], "O51": [5.88, 4.16, 11.47], "O52": [2.65, 8.63, 5.55], "O53": [0.72, 6.24, 8.84], "O54": [0.58, 7.9, 10.9], "O55": [0.8, 9.96, 0.5], "O56": [4.88, 9.89, 8.46], "O57": [7.2, 9.56, 7.13], "O58": [11.51, 7.32, 4.8], "O59": [6.25, 5.4, 4.52], "O60": [7.83, 11.16, 0.94], "O61": [7.63, 8.71, 10.56], "O62": [7.03, 0.81, 5.27], "O63": [10.34, 6.71, 7.13], "O64": [10.8, 2.86, 3.47], "O65": [5.33, 1.24, 7.14], "O66": [3.54, 1.84, 4.09], "O67": [5.32, 2.93, 9.14], "O68": [4.46, 9.29, 3.81], "O69": [5.12, 8.33, 6.26], "O70": [9.31, 9.15, 8.58], "O71": [6.15, 7.63, 8.66], "O72": [2.7, 3.19, 10.94], "Si73": [8.33, 0.85, 11.11], "Si74": [0.28, 6.41, 10.38], "Si75": [0.06, 3.68, 2.53], "Si76": [5.88, 2.74, 10.65], "Si77": [4.47, 9.85, 2.3], "Si78": [10.8, 6.07, 4.03], "Si79": [5.82, 8.86, 7.63], "Si80": [11.47, 8.79, 0.22], "Si81": [9.37, 1.3, 7.03], "Si82": [6.67, 1.8, 6.49], "Si83": [3.46, 10.57, 8.91], "Si84": [10.33, 3.1, 11.4], "Si85": [8.88, 9.63, 10.06], "Si86": [6.84, 7.34, 10.1], "Si87": [11.11, 3.1, 8.43], "Si88": [3.4, 1.83, 0.23], "Si89": [8.82, 9.66, 7.13], "Si90": [2.02, 8.8, 7.04], "Si91": [7.33, 9.98, 1.93], "Si92": [4.92, 5.55, 3.63], "Si93": [2.36, 10.31, 0.25], "Si94": [4.12, 8.26, 4.99], "Si95": [10.93, 7.91, 6.2], "Si96": [4.49, 1.52, 2.82], "Si97": [7.23, 0.81, 3.68], "Si98": [7.3, 4.45, 5.26], "Si99": [9.41, 2.56, 4.17], "Si100": [2.69, 3.24, 3.97], "Si101": [2.24, 6.15, 8.3], "Si102": [2.64, 4.81, 10.9], "Si103": [4.38, 2.0, 8.19], "Si104": [9.36, 7.51, 1.93], "Si105": [5.25, 5.38, 0.51], "Si106": [9.77, 5.28, 6.65], "Si107": [2.07, 3.68, 6.87], "Re108": [9.04, 5.75, 11.09]}}, "gap_in_hse06_ev": 7.51, "gap_in_r2scan_ev": 6.36, "levels": [{"charges": "+2/+1", "above_valence_edge_in_hse06_ev": 1.12, "below_conduction_edge_in_hse06_ev": 6.39, "above_valence_edge_in_r2scan_ev": 0.45}, {"charges": "+1/0", "above_valence_edge_in_hse06_ev": 3.6, "below_conduction_edge_in_hse06_ev": 3.91, "above_valence_edge_in_r2scan_ev": 2.8}, {"charges": "0/−1", "above_valence_edge_in_hse06_ev": 5.33, "below_conduction_edge_in_hse06_ev": 2.18, "above_valence_edge_in_r2scan_ev": 4.3}], "vertical_levels": [{"from_charge": "+2", "to_charge": "+1", "above_valence_edge_in_hse06_ev": 2.39, "below_conduction_edge_in_hse06_ev": 5.12}, {"from_charge": "+1", "to_charge": "+2", "above_valence_edge_in_hse06_ev": -0.16, "below_conduction_edge_in_hse06_ev": 7.67, "notes_on_hse06": ["Here it lies within the valence band."]}, {"from_charge": "+1", "to_charge": "0", "above_valence_edge_in_hse06_ev": 5.02, "below_conduction_edge_in_hse06_ev": 2.49}, {"from_charge": "0", "to_charge": "+1", "above_valence_edge_in_hse06_ev": 1.96, "below_conduction_edge_in_hse06_ev": 5.55}, {"from_charge": "0", "to_charge": "−1", "above_valence_edge_in_hse06_ev": 6.76, "below_conduction_edge_in_hse06_ev": 0.75}, {"from_charge": "−1", "to_charge": "0", "above_valence_edge_in_hse06_ev": 2.81, "below_conduction_edge_in_hse06_ev": 4.7}], "u_by_charge_in_hse06_ev": {"+1": 2.49, "0": 1.73}, "states_in_hse06": [{"charge": "+2", "unpaired_electrons": 1, "carriers": "on or beside the defect", "lowest_of_the_charges_tried_at_fermi_levels": "below 1.12 eV", "formation_energy_in_r2scan_ev": 4.49, "correction_included_in_hse06_ev": 2.01, "bonds_of_the_added_Re": "O at 1.75, O at 1.76, O at 1.78, O at 1.78 Å", "atoms_with_most_spin": [{"atom": "Re108", "spin": 0.64}, {"atom": "O37", "spin": 0.13, "from_the_added_atom_angstrom": 1.8, "bonds": "Si at 1.69, Re at 1.76 Å"}], "unpaired_electrons_tried_in_either_method": [1, 3], "starts": {"HSE06": 1, "r²SCAN": 10}, "largest_force_ev_per_angstrom": 0.015, "relaxed_positions_of_atoms_that_moved_over_0.15_angstrom": {"O1": [3.62, 2.37, 1.66], "O3": [5.73, 9.69, 1.35], "O5": [0.72, 3.0, 7.77], "O6": [8.0, 8.62, 2.12], "O8": [9.13, 4.07, 11.55], "O10": [3.13, 9.45, 1.2], "O12": [1.2, 5.22, 11.15], "O13": [7.72, 1.67, 7.53], "O14": [9.15, 6.55, 0.99], "O15": [11.46, 5.26, 2.83], "O16": [5.9, 6.72, 11.22], "O17": [3.14, 5.54, 9.43], "O22": [2.43, 0.51, 0.09], "O24": [1.54, 3.37, 2.95], "O26": [4.03, -0.05, 2.44], "O28": [1.93, 3.52, 5.47], "O29": [9.55, 2.15, 5.7], "O30": [3.29, 3.22, 7.73], "O31": [10.27, 1.62, 8.17], "O32": [2.85, 7.7, 7.71], "O33": [7.86, 6.03, 9.77], "O34": [1.77, 5.34, 7.24], "O35": [10.17, 9.22, 11.0], "O37": [10.56, 6.21, 10.31], "O38": [9.44, 6.78, 3.48], "O39": [5.88, 1.7, 2.96], "O41": [2.85, 10.04, 10.2], "O43": [2.43, 10.28, 7.61], "O48": [8.51, 1.45, 3.32], "O50": [10.64, 8.61, 1.9], "O52": [2.67, 8.79, 5.37], "O53": [0.96, 6.96, 9.2], "O54": [0.42, 7.64, 11.75], "O55": [0.73, 10.03, 0.36], "O60": [7.96, 11.07, 1.01], "O61": [7.72, 8.53, 10.47], "O62": [6.84, 0.86, 5.24], "O65": [5.11, 1.47, 7.02], "O68": [4.55, 9.07, 3.56], "O72": [2.82, 3.18, 10.8], "Si74": [0.46, 6.53, 10.63], "Si77": [4.35, 9.85, 2.19], "Si80": [11.38, 8.87, 0.47], "Si81": [9.2, 1.28, 7.01], "Si82": [6.54, 1.87, 6.45], "Si84": [10.46, 2.93, 11.46], "Si86": [6.72, 7.35, 9.99], "Si90": [2.09, 8.89, 6.87], "Si93": [2.32, 10.31, 0.1], "Si96": [4.29, 1.46, 2.83], "Si97": [7.06, 0.84, 3.66], "Si101": [2.24, 6.38, 8.37], "Si104": [9.32, 7.76, 2.24], "Si107": [1.94, 3.74, 7.04]}}, {"charge": "+1", "unpaired_electrons": 2, "carriers": "on or beside the defect", "lowest_of_the_charges_tried_at_fermi_levels": "above 1.12 eV and below 3.60 eV", "formation_energy_in_r2scan_ev": 4.94, "correction_included_in_hse06_ev": 0.58, "bonds_of_the_added_Re": "O at 1.80, O at 1.81, O at 1.82, O at 1.84 Å", "atoms_with_most_spin": [{"atom": "Re108", "spin": 1.36}, {"atom": "O37", "spin": 0.2, "from_the_added_atom_angstrom": 1.8, "bonds": "Si at 1.61, Re at 1.82 Å"}, {"atom": "O14", "spin": 0.14, "from_the_added_atom_angstrom": 1.8, "bonds": "Si at 1.67, Re at 1.80 Å"}, {"atom": "O33", "spin": 0.12, "from_the_added_atom_angstrom": 1.8, "bonds": "Si at 1.68, Re at 1.84 Å"}], "unpaired_electrons_tried_in_either_method": [0, 2], "starts": {"HSE06": 2, "r²SCAN": 12}, "largest_force_ev_per_angstrom": 0.019, "relaxed_positions_of_atoms_that_moved_over_0.15_angstrom": {"O6": [8.22, 8.76, 2.21], "O8": [9.15, 3.88, 11.62], "O14": [8.81, 6.58, 1.0], "O25": [9.82, 1.4, 11.55], "O30": [3.42, 3.14, 7.58], "O33": [7.87, 6.15, 9.71], "O34": [2.09, 5.35, 7.04], "O35": [10.13, 9.31, 11.01], "O36": [11.5, 3.14, 1.04], "O37": [10.48, 6.0, 10.53], "O50": [10.79, 8.32, 1.75], "O51": [6.08, 4.16, 11.51], "O53": [0.74, 6.44, 9.01], "O54": [0.54, 7.76, 11.3], "O71": [6.0, 7.66, 8.61], "O72": [2.81, 3.17, 10.82], "Si74": [0.32, 6.37, 10.55], "Si84": [10.48, 2.87, 11.46], "Si104": [9.36, 7.67, 2.15], "Re108": [8.83, 5.61, 11.19]}}, {"charge": "0", "unpaired_electrons": 3, "carriers": "on or beside the defect", "lowest_of_the_charges_tried_at_fermi_levels": "above 3.60 eV and below 5.33 eV", "formation_energy_in_r2scan_ev": 7.74, "bonds_of_the_added_Re": "O at 1.86, O at 1.88, O at 1.93, O at 1.93, O at 2.55 Å", "atoms_with_most_spin": [{"atom": "Re108", "spin": 2.23}, {"atom": "O14", "spin": 0.2, "from_the_added_atom_angstrom": 1.9, "bonds": "Si at 1.61, Re at 1.93 Å"}, {"atom": "O33", "spin": 0.17, "from_the_added_atom_angstrom": 1.9, "bonds": "Si at 1.61, Re at 1.93 Å"}, {"atom": "O37", "spin": 0.16, "from_the_added_atom_angstrom": 1.9, "bonds": "Si at 1.58, Re at 1.88 Å"}], "other_minima": [{"uncorrected_energy_over_this_in_hse06_ev": 0.02, "unpaired_electrons": 1}], "unpaired_electrons_tried_in_either_method": [1, 3], "starts": {"HSE06": 2, "r²SCAN": 18}, "largest_force_ev_per_angstrom": 0.031, "relaxed_positions_of_atoms_that_moved_over_0.15_angstrom": {"O1": [3.64, 2.4, 1.69], "O2": [5.03, 1.78, 11.43], "O4": [7.03, 10.8, 3.4], "O5": [0.9, 3.03, 7.92], "O6": [8.29, 8.82, 2.36], "O7": [6.49, 3.47, 6.07], "O8": [9.24, 3.64, 11.95], "O12": [1.35, 5.26, 11.52], "O14": [8.49, 6.81, 0.79], "O17": [3.03, 5.52, 9.52], "O18": [7.51, 1.97, 10.78], "O19": [3.92, 5.01, 0.35], "O20": [8.32, 5.34, 6.36], "O22": [2.57, 0.48, 0.13], "O24": [1.63, 3.32, 3.04], "O25": [9.96, 1.26, 11.54], "O27": [10.26, 4.2, 7.75], "O28": [2.04, 3.36, 5.53], "O30": [3.46, 3.19, 7.73], "O32": [2.35, 7.71, 8.09], "O33": [7.91, 6.2, 9.85], "O34": [1.98, 5.31, 7.15], "O35": [10.21, 9.37, 10.89], "O36": [11.71, 2.96, 1.05], "O37": [10.52, 5.79, 11.19], "O38": [9.46, 6.59, 3.22], "O39": [5.99, 1.86, 2.94], "O40": [0.33, 8.85, 6.75], "O49": [3.98, 4.33, 3.84], "O50": [10.72, 8.24, 1.62], "O51": [6.38, 4.28, 11.51], "O53": [0.53, 6.11, 9.2], "O54": [0.56, 7.73, 11.21], "O58": [11.47, 7.34, 4.65], "O62": [6.93, 0.99, 5.22], "O63": [10.53, 6.72, 7.05], "O65": [5.31, 1.41, 7.15], "O67": [5.49, 2.93, 9.28], "O72": [2.8, 3.13, 10.81], "Si73": [8.47, 0.72, 11.15], "Si74": [0.26, 6.21, 10.79], "Si76": [6.12, 2.76, 10.76], "Si84": [10.55, 2.78, 11.55], "Si97": [7.14, 0.94, 3.64], "Si100": [2.8, 3.26, 4.13], "Si101": [1.98, 6.2, 8.49], "Si103": [4.45, 2.09, 8.33], "Si104": [9.25, 7.6, 1.97], "Si105": [5.45, 5.41, 0.52], "Si106": [9.92, 5.29, 6.62], "Si107": [2.09, 3.7, 7.09], "Re108": [8.7, 5.34, 11.39]}}, {"charge": "−1", "unpaired_electrons": 2, "carriers": "on or beside the defect", "lowest_of_the_charges_tried_at_fermi_levels": "above 5.33 eV", "formation_energy_in_r2scan_ev": 12.04, "correction_included_in_hse06_ev": 0.25, "bonds_of_the_added_Re": "O at 1.83, O at 1.90, O at 1.90, O at 1.94, Si at 2.52 Å", "atoms_with_most_spin": [{"atom": "Re108", "spin": 1.49}, {"atom": "O14", "spin": 0.13, "from_the_added_atom_angstrom": 1.9, "bonds": "Si at 1.60, Re at 1.94 Å"}, {"atom": "O51", "spin": 0.12, "from_the_added_atom_angstrom": 1.9, "bonds": "Si at 1.60, Re at 1.90 Å"}, {"atom": "O33", "spin": 0.11, "from_the_added_atom_angstrom": 1.9, "bonds": "Si at 1.62, Re at 1.90 Å"}], "other_minima": [{"uncorrected_energy_over_this_in_hse06_ev": 0.19, "unpaired_electrons": 2}, {"uncorrected_energy_over_this_in_hse06_ev": 0.23, "unpaired_electrons": 4}, {"uncorrected_energy_over_this_in_hse06_ev": 0.24, "unpaired_electrons": 0}, {"uncorrected_energy_over_this_in_hse06_ev": 0.33, "unpaired_electrons": 4}, {"uncorrected_energy_over_this_in_hse06_ev": 0.36, "unpaired_electrons": 2}, {"uncorrected_energy_over_this_in_hse06_ev": 0.79, "unpaired_electrons": 0}], "unpaired_electrons_tried_in_either_method": [0, 2, 4], "starts": {"HSE06": 7, "r²SCAN": 21}, "largest_force_ev_per_angstrom": 0.028, "relaxed_positions_of_atoms_that_moved_over_0.15_angstrom": {"O1": [3.76, 2.25, 1.61], "O2": [5.12, 1.43, 11.3], "O3": [5.81, 9.76, 1.51], "O5": [0.7, 2.94, 7.73], "O6": [8.02, 8.54, 2.16], "O8": [9.07, 3.98, 12.43], "O9": [11.09, 3.13, 10.05], "O11": [8.29, 3.88, 4.07], "O12": [1.81, 5.08, 11.66], "O13": [7.65, 1.64, 7.44], "O16": [5.71, 7.5, 11.36], "O17": [3.24, 5.53, 9.51], "O18": [7.49, 1.23, 10.33], "O19": [4.47, 4.99, 0.2], "O21": [9.31, 11.23, 6.65], "O22": [2.59, 0.41, 0.09], "O23": [3.99, 6.71, 4.64], "O24": [1.66, 3.19, 3.04], "O25": [9.76, 1.81, 11.62], "O26": [4.08, -0.1, 2.68], "O28": [2.11, 3.53, 5.51], "O29": [9.5, 2.29, 5.7], "O30": [3.3, 3.18, 7.79], "O31": [10.21, 1.66, 8.12], "O32": [2.41, 7.67, 8.07], "O33": [7.47, 6.13, 10.07], "O34": [1.8, 5.29, 7.32], "O35": [10.61, 8.68, 10.55], "O36": [11.66, 3.0, 1.16], "O37": [10.88, 5.11, 11.37], "O39": [6.05, 1.62, 2.8], "O40": [0.3, 8.78, 6.82], "O41": [2.98, 9.94, 10.28], "O42": [9.43, 10.96, 10.38], "O44": [5.26, 6.3, 2.25], "O47": [9.54, 8.84, 5.82], "O49": [3.93, 4.42, 3.64], "O50": [10.52, 8.42, 1.57], "O51": [6.8, 3.63, 11.03], "O53": [0.72, 6.19, 9.53], "O54": [0.65, 7.31, 11.87], "O55": [0.84, 9.76, 0.33], "O56": [4.86, 10.07, 8.33], "O60": [8.16, 11.0, 1.02], "O61": [7.9, 8.78, 10.45], "O62": [6.81, 0.86, 5.15], "O65": [5.01, 1.4, 6.87], "O66": [3.73, 1.96, 4.17], "O67": [5.5, 2.59, 9.06], "O68": [4.48, 8.98, 3.7], "O70": [9.4, 9.25, 8.37], "O71": [6.14, 7.88, 8.69], "O72": [3.16, 3.1, 10.74], "Si73": [8.75, 0.66, 11.19], "Si74": [0.5, 5.88, 11.12], "Si75": [0.16, 3.57, 2.63], "Si76": [6.26, 2.23, 10.45], "Si79": [5.83, 9.01, 7.58], "Si80": [11.54, 8.51, 0.3], "Si81": [9.16, 1.34, 6.96], "Si82": [6.46, 1.84, 6.36], "Si84": [10.49, 3.39, 11.6], "Si85": [9.31, 9.42, 9.96], "Si86": [6.8, 7.61, 10.15], "Si88": [3.6, 1.68, 0.11], "Si89": [8.82, 9.74, 6.96], "Si92": [4.87, 5.72, 3.72], "Si100": [2.85, 3.32, 4.1], "Si101": [2.05, 6.2, 8.63], "Si102": [3.18, 4.72, 10.92], "Si104": [9.22, 7.49, 1.9], "Si105": [5.66, 5.95, 0.71], "Si107": [1.96, 3.71, 7.09], "Re108": [7.86, 5.09, 11.62]}}], "notes_on_the_results": {"warnings": ["HSE06 often shares a hole between two O in silica, as at five of our six sites of Al there, where spin resonance finds it on one."]}}